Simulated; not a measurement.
{"formula": "Cr5RhIr6", "space_group": "Immm", "property": "orbital make-up of the electronic states", "method": {"name": "r²SCAN, with Löwdin's projections of the states", "program": "our DFT code", "known_error": "In our tests on 61 crystals, our DFT code and VASP agreed within 0.05 eV on a centre and 1 point on a share nine times in ten, but another choice of orbitals often changes a share by 10 to 60% of itself, and typically moves a centre by 0.1 eV, or by 0.3 for an early metal's d and 0.7 for a metal's p."}, "notes": ["Our DFT code projects the states on free atoms' orbitals, made orthogonal by Löwdin's method, and our own script averages over energy, so counts and shares are approximate.", "A shell's centre is the mean energy of the middle 80% of its filled states, over all its element's atoms, and its marks are the means around their 10% and 90% points. Its count includes its share of the bonds, so a formally empty shell has one too.", "Energies are from the Fermi level, and states are counted down to −12 eV, or −17 for Cr 3d. A shell may have gaps between its marks, so its centre is a mean and needn't be a level. Weight in a distant band can pull a mark far out, and the centre too.", "Densities of states are of both spins, and are converged to about 5%, except beside narrow peaks and in dips. Those at the Fermi level are averaged over about 0.1 eV, so beside a steep edge they take in its tail.", "The rest of the states lies in shells that aren't named, such as most elements' outer s, or in no orbital, as between the atoms. Most metals' empty p shells aren't projected on, so their neighbours' counts and shares take in part of that weight.", "These states are calculated without spin–orbit coupling, which would split Ir 5d.", "The remaining notes are on the crystal's structure and ground state.", "r²SCAN puts the magnetic metals Cr, Fe and Co too low in energy beside many of their compounds, so one that has been made can seem unstable, most of all where that element is among its competing phases.", "r²SCAN can give a metal moments that are too large, or that the real one lacks, and can choose the wrong order.", "r²SCAN's large moments on Cr made several metals' volumes over 5% too large in our tests."], "structure": {"cell": {"a": 3.815, "b": 7.501, "c": 11.449}, "sites": [["Cr", "2a", 0, 0, 0], ["Cr", "4i", 0, 0, 0.3354], ["Cr", "4j", 0.5, 0, 0.1642], ["Rh", "2d", 0.5, 0, 0.5], ["Ir", "4h", 0, 0.252, 0.5], ["Ir", "8l", 0, 0.2497, 0.1666]], "relaxed_in": "r²SCAN", "starting_structure": "a calculated one from the Alexandria database"}, "values": {"filled_shells": {"Cr 3d": {"electrons_per_atom": 5.0, "centre_eV": -2.07, "lower_mark_eV": -5.0, "upper_mark_eV": -0.4}, "Rh 4d": {"electrons_per_atom": 8.2, "centre_eV": -3.39, "lower_mark_eV": -5.8, "upper_mark_eV": -0.9}, "Ir 5d": {"electrons_per_atom": 7.9, "centre_eV": -3.32, "lower_mark_eV": -5.6, "upper_mark_eV": -0.8}}, "states_at_the_fermi_level_per_eV_per_atom": 0.82, "mean_states_per_eV_per_atom_in_ranges_from_the_fermi_level": {"−1.5 to 0 eV": 1.28, "−0.3 to 0 eV": 1.04, "0 to 0.3 eV": 0.64, "0 to 1.5 eV": 0.66}, "shares_at_the_fermi_level_percent": {"Ir 5d": 41, "Cr 3d": 40, "Rh 4d": 6, "the rest": 12}, "states_at_the_fermi_level_per_eV_per_atom_of_its_element": {"Cr 3d": 0.79, "Rh 4d": 0.63, "Ir 5d": 0.67}}, "ground_state": {"method": "r²SCAN", "program": "our DFT code", "energy_above_hull_meV_per_atom": 3, "magnetic_order": "antiferromagnetic"}, "notes_on_the_results": {"notes": ["Within 1.5 eV of the Fermi level the density of states, per eV and atom and averaged over about 0.1 eV, is highest (1.74) at −0.75 eV. Within 1.5 eV of the Fermi level it is lowest (0.52) at +0.30 eV."]}, "run_times": {"this_property": ["Our DFT code, r²SCAN single point with density of states (24 atoms, 135 k-points, 918-point k-mesh for the density of states, spin-polarised): 78 s on 16 vCPUs (AMD EPYC)."]}}